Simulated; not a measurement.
{"formula": "Ta3Ru2Pt", "space_group": "Pmma", "property": "plasma frequency and Fermi velocity", "method": {"name": "r²SCAN", "program": "The DFT code and BoltzTraP2 26.3.1", "known_error": "In our tests on 28 metals, its plasma frequencies missed the measured ones by 13% in the median and were mostly too high, most of all in the magnets Fe and FeSn, at 1.7 and 2.6 times the measured."}, "notes": ["BoltzTraP2 interpolated the bands from 1260 irreducible k-points. The sums over the Fermi surface are at 300 K, without spin–orbit coupling. The plasma frequency is Drude's, unscreened. All electrons are taken to have one mean free path λ, which isn't calculated. Correlations that make electrons heavier are left out."], "values": {"plasma_frequency_eV": 4.38, "rms_fermi_velocity_1e5_m_per_s": 4.11, "resistivity_times_mean_free_path_1e-16_ohm_m2": 10.9, "lowest_plasma_frequency_eV": 3.62, "highest_plasma_frequency_eV": 4.95, "resistivity_times_mean_free_path_along_best_axis_1e-16_ohm_m2": 9.04, "resistivity_times_mean_free_path_along_worst_axis_1e-16_ohm_m2": 16.6}, "structure": {"cell": {"a": 13.592, "b": 2.994, "c": 4.718}, "sites": [["Ta", "2e", 0.25, 0, 0.1356], ["Ta", "4i", 0.0835, 0, 0.7415], ["Ru", "4j", 0.0785, 0.5, 0.2409], ["Pt", "2f", 0.25, 0.5, 0.6123]], "relaxed_in": "r²SCAN", "starting_structure": "a calculated one, made by putting other elements into a structure from the Materials Project or the Crystallography Open Database and relaxing it with the learned potential PET-OMat"}, "ground_state": {"method": "r²SCAN", "program": "dft", "energy_above_hull_meV_per_atom": 96, "magnetic_order": "none"}, "notes_on_the_results": {"notes": ["The plasma frequency is 4.95 eV along b, 4.49 along c and 3.62 along a, with a root mean square of 4.38. On their own k-mesh, these sums have 0.70 states per eV and atom at the Fermi level.", "The resistivity times λ is 9.04 × 10⁻¹⁶ Ω m² along b, 9.54 along c and 16.6 along a, with a harmonic mean of 10.9."]}, "run_times": {"this_property": ["r²SCAN single point with band energies, 8 runs (12 atoms, 216 k-points): from 11 s (bands at 84 k-points) to 30 s (bands at 320 k-points) on 16 vCPUs, summing to 3.0 min.", "BoltzTraP2, band interpolation and Boltzmann transport, 4 runs (12 atoms): from 4 s (13 bands, 84 irreducible k-points) to 11 s (14 bands, 1,260 irreducible k-points) on 4 vCPUs (Intel Xeon), summing to 24 s.", "Together these used 50 vCPU-minutes."]}}